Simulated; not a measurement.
{"formula": "RaFe2I8", "space_group": "P-1", "property": "magnetic ordering temperature, exchange couplings and magnons", "method": {"name": "r²SCAN+U+rVV10 (U = 2.5 eV on Fe) fit to collinear orders' energies, with a classical Monte Carlo", "program": "The DFT code and UppASD 6.0.2", "known_error": "On oxides and fluorides with a U it was mostly too low, and came within a quarter of the measured ordering temperature for 7 of 9 in our first test but only 1 of 11 in a second, where it gave 0.1 to 2 times the measured one, and it was far too high for a ferromagnetic iodide."}, "notes": ["These values belong to the calculated collinear order, which may well not be the real one, and another order would have others.", "The couplings are from the energies of collinear orders, with the relaxed crystal held. 18 runs were made, in cells of up to 44 atoms. The k-meshes have 6 to 12 points.", "The model leaves out anisotropy, which can hold a collinear order against a small gain.", "The Curie–Weiss temperature is much rougher than an ordering temperature, and can have the wrong sign where couplings compete.", "A coupling's neighbours are the number of such pairs that an atom of its first site has, on average.", "With the same couplings, quantum spins S would have mean-field and Curie–Weiss temperatures (S + 1)/S times as large as these classical ones.", "With a U the couplings and magnons may still be too strong. Classical spins order too low, which can hide that in the temperature.", "The values leave out spin–orbit coupling.", "The remaining notes are on the crystal's structure and ground state.", "Nearly all the compounds of Ra from which the hull is built are copies of like elements' compounds, so a missing competing phase is likelier than usual.", "In our tests on five chlorides and bromides, the gap in r²SCAN with a U was up to 1.5 eV too narrow.", "With spin–orbit coupling a gap in r²SCAN+U+rVV10 is usually too narrow, so it needn't be nearer the real one than the gap without.", "r²SCAN+U+rVV10 can choose the wrong magnetic order, or give one to a crystal that really has none."], "caution": "Some of these results are doubtful; see the notes after them.", "structure": {"cell": {"a": 7.795, "b": 8.05, "c": 8.479, "alpha": 73.34, "beta": 88.63, "gamma": 74.3}, "sites": [["Ra", "1a", 0, 0, 0], ["Fe", "2i", 0.3421, 0.3738, 0.8065], ["I", "2i", 0.184, 0.7121, 0.7377], ["I", "2i", 0.1922, 0.2343, 0.6313], ["I", "2i", 0.3335, 0.2041, 0.1099], ["I", "2i", 0.3356, 0.6486, 0.2768]], "relaxed_in": "r²SCAN+U+rVV10 (U = 2.5 eV on Fe)", "starting_structure": "a guess, made by putting other elements into another crystal's structure, with its cell estimated from like compounds, by learned potentials and a fit to DFT's volumes"}, "values": {"neel_temperature_K": null, "mean_field_temperature_K": null, "curie_weiss_temperature_K": -96, "model_keeps_the_order": false, "magnon_bandwidth_meV": null, "mean_spins_with_what_they_induce_μB": {"Fe": 5.0}, "chief_couplings": [{"pair": "Fe–Fe", "distance_Å": 5.28, "neighbours": 1, "spins": "parallel", "J_meV": -2.02}, {"pair": "Fe–Fe", "distance_Å": 5.77, "neighbours": 1, "spins": "opposed", "J_meV": 0.25}, {"pair": "Fe–Fe", "distance_Å": 5.84, "neighbours": 1, "spins": "opposed", "J_meV": 0.32}, {"pair": "Fe–Fe", "distance_Å": 6.36, "neighbours": 1, "spins": "opposed", "J_meV": -4.17}, {"pair": "Fe–Fe", "distance_Å": 7.0, "neighbours": 1, "spins": "parallel", "J_meV": -6.15}, {"pair": "Fe–Fe", "distance_Å": 7.79, "neighbours": 2, "spins": "opposed", "J_meV": -2.06}, {"pair": "Fe–Fe", "distance_Å": 8.05, "neighbours": 2, "spins": "opposed", "J_meV": -3.48}, {"pair": "Fe–Fe", "distance_Å": 8.48, "neighbours": 2, "spins": "opposed", "J_meV": -0.72}, {"pair": "Fe–Fe", "distance_Å": 8.98, "neighbours": 1, "spins": "parallel", "J_meV": -0.67}]}, "ground_state": {"method": "r²SCAN+U+rVV10", "program": "dft", "energy_above_hull_meV_per_atom": 89, "magnetic_order": "antiferromagnetic"}, "notes_on_the_results": {"notes": ["They are fitted to E = −Σ J e·e over pairs of unit vectors, so a positive J favours parallel spins. There are 10 couplings, out to 9.0 Å, which take in those of longer bonds. Of the couplings, 1 is too small to tell from none, and taken as none. The fit misses the energies by 0.21 meV per spin, where those energies span 21 meV per spin. One of the orders lies 5.1 meV per spin below the calculated order.", "All of one atom's couplings add up to: Fe +7.27 meV. In such a sum each counts as positive where it favours this order. In the model, parallel spins lie 16 meV per spin above this order, with the structure held.", "Cooled in UppASD, the model ends in a spiral or canted state, 5.5 meV per spin below this order. That gain is 60.3% of the cooled state's energy. In that state the Fe–Fe pairs at 6.36 Å that are opposed in this order have a mean cosine of −0.03, and the Fe–Fe pairs at 7.00 Å that are parallel in this order have a mean cosine of −0.97.", "In a classical Monte Carlo (UppASD) the cooled state orders at 39 K, against 69 K in mean field. Since that state isn't the collinear order that was calculated, neither of its temperatures is given as a value.", "The remaining notes are on the crystal's structure and ground state.", "The crystal's relaxation began in space group C2/m with 11 atoms in the primitive cell, and didn't keep that symmetry.", "The pattern of the opposed spins is in doubt, since the order that was lowest in rougher runs seems to lack a change of structure by which the ground state gained.", "The ground state's band edges weren't searched for again with spin–orbit coupling, so its gap with that may be too wide."]}, "run_times": {"this_property": ["r²SCAN+U+rVV10 single point, 18 runs (spin-polarised): from 95 s (22 atoms, 12 k-points) to 6.2 min (44 atoms, 6 k-points) on 16 vCPUs (Intel Xeon), summing to 73 min.", "UppASD, classical Heisenberg Monte Carlo temperature scan with the model's ground state (4 spins and 24 couplings per cell, supercells of some thousands of spins): 36 s on 16 vCPUs (AMD EPYC).", "Together these used 20 vCPU-hours."]}}